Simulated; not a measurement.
{"molecule": "ZnCl(hfac)", "what": "The cross section and rate for the ionisation of chloro(hexafluoroacetylacetonato)zinc by electrons, with its polarisability, in the gas", "formula": "C5HClF6O2Zn", "ligands": {"hfac": "hexafluoroacetylacetonato"}, "about": "Each species is calculated as one molecule in vacuum, in its lowest form found. Molecules are chosen to fill series, and some have never been made.", "series": ["The ions of Zn(hfac)X, in the gas", "The ions of ZnClX, in the gas"], "method": {"structure": "The lowest form found of the neutral, a singlet, from starts that the learned potential OrbMol-v2 proposed. It was relaxed in ωB97X-D3(BJ), in PySCF.", "cross_section": "The binary-encounter-Bethe (BEB) model of Kim and Rudd (Phys. Rev. A 50, 3954), a formula with no fitted constant, on the binding and kinetic energies of Hartree–Fock orbitals from PySCF 2.15.1. Those are in def2-TZVP. The level with the largest share (99%) of the orbital that ωB97X-D3(BJ)'s ion lacks is moved to ωB97M-V's vertical ionisation energy, as is any that lies above that, and the others keep Hartree–Fock's energies, which are often too deep. The rates depend strongly on those levels, so they're rougher than the peak. It's the total over all the ions that a collision gives, but leaves out excitation followed by autoionisation. Orbitals of like energies are listed together. Atoms beyond Ne have that basis uncontracted, and SBKJC core potentials, after Huo and Kim (Chem. Phys. Lett. 319, 576). Ionisation from those cores is left out.", "on_G₀W₀'s_levels": "The same sum, on ωB97X-D3(BJ)'s orbitals in that basis, with their binding energies from PySCF's G₀W₀ (density-fitted, by analytic continuation), and with no level moved. Each estimates a band of the photoelectron spectrum, without spin–orbit coupling, though beyond about 20 eV a real band often breaks up into satellites. Levels that DFT puts deeper than 40 eV only keep DFT's energies, and are marked so. A level's make-up is Löwdin's, in the free atoms' orbitals.", "dipole_and_polarisability": "ωB97M-V without its VV10 term, in PySCF, with all electrons in x2c-TZVPPall and diffuse functions. The polarisability is the electronic part alone, from the dipole in small static fields."}, "checks_against_measurements": ["On 13 measured peak cross sections of main-group molecules (etchants, CO2 and halides of Si, Ga, Ge and Sn), BEB on Hartree–Fock's levels is off by a mean of 1.54 Å² (20.6%), and it misses the limits that were set beforehand (20% in values, 50% in their differences, and 85% of those with the right sign). Its mean signed error is -9.8%, and its largest is 3.71 Å². Its differences between related molecules are 38% off, and 10 of the 11 that are clearly not zero have the right sign. On those 13, BEB on G₀W₀'s levels is off by 22.7%, and misses the limits too. On 7 more (alcohols, oxides of nitrogen and C2H2), which are too few to judge, the two are off by 12.5% and 20.6%, or 16.1% and 19.5% with a rough value for SiMe4.", "The rates, and the cross sections away from the peak, aren't checked.", "On 240 measured photoelectron bands up to 20 eV, of 50 small closed-shell molecules with no metal (matched in order), G₀W₀ is off by a mean of 0.24 eV (1.6%) and at most 1.0 eV, which passes the limit of 3% that was set beforehand. On 58 measured first bands of closed shells, many with heavy atoms, G₀W₀ is off by a mean of 0.15 eV (1.3%) and at most 0.5 eV, which passes the limit of 3% that was set beforehand. Radicals' aren't checked.", "On 16 measured polarisabilities (of hydrides, halides, three metallocenes and OsO4), ωB97M-V is off by a mean of 0.31 Å³ (3.6%), which passes the limit of 6% that was set beforehand, as do its trends. It had no case like this one, so this counts as unchecked."], "vertical_ionisation_energy_eV": {"ωB97M-V": 10.49, "PBE0-D3(BJ)": 10.3, "r²SCAN-D4": 10.07, "B2GP-PLYP-D3(BJ)": 10.63}, "Hartree–Fock_orbitals_[binding_eV,kinetic_eV,electrons]": [[11.2, 40.6, 2, "moved to the ionisation energy"], [12.0, 29.2, 2], [12.1, 25.1, 2], [13.3, 31.1, 2], [13.6, 72.1, 2], [15.2, 63.8, 2], [16.4, 58.8, 2], [17.2, 61.1, 2], [17.5, 53.2, 2], [17.7, 74.6, 2], [18.5, 94.6, 4], [19.0, 89.1, 8], [19.3, 64.7, 2], [19.4, 90.1, 2], [20.2, 85.9, 8], [21.4, 104.4, 2], [21.9, 71.0, 2], [23.0, 287.9, 6], [23.2, 129.1, 4], [23.3, 79.4, 4], [23.6, 189.6, 4], [24.5, 71.7, 2], [25.5, 77.2, 2], [27.7, 68.4, 2], [28.7, 22.2, 2], [29.0, 64.5, 2], [30.9, 49.9, 2], [39.7, 71.0, 4], [45.4, 105.0, 8], [47.9, 91.1, 4], [107.6, 151.0, 6], [159.8, 79.0, 2], [309.5, 436.0, 6], [314.2, 436.5, 4], [561.3, 794.4, 4], [717.6, 1013.4, 12]], "BEB_cross_section_Å²": {"12 eV": 0.156, "15 eV": 1.18, "20 eV": 3.44, "30 eV": 9.0, "50 eV": 15.6, "70 eV": 18.3, "100 eV": 19.4, "200 eV": 17.6, "500 eV": 11.7, "1000 eV": 7.49}, "its_peak": {"eV": 108, "Å²": 19.5}, "BEB_rate_coefficient_for_Maxwellian_electrons_m³_per_s": {"kT = 2 eV": {"value": 1.7e-16, "with_the_methods'_highest_and_lowest_ionisation_energies": [1.6e-16, 1.9e-16]}, "kT = 3 eV": {"value": 1.7e-15, "with_the_methods'_highest_and_lowest_ionisation_energies": [1.6e-15, 1.8e-15]}, "kT = 5 eV": {"value": 1.4e-14, "with_the_methods'_highest_and_lowest_ionisation_energies": [1.3e-14, 1.4e-14]}, "kT = 10 eV": {"value": 9e-14, "with_the_methods'_highest_and_lowest_ionisation_energies": [8.9e-14, 9.1e-14]}}, "on_G₀W₀'s_levels": {"G₀W₀_levels_[binding_eV,kinetic_eV,electrons,make-up]": [[10.7, 46.8, 2, "51% C 2p, 36% O 2p"], [11.4, 47.0, 2, "81% Cl 3p"], [11.6, 28.1, 2, "88% Cl 3p"], [11.9, 66.7, 2, "52% O 2p"], [12.8, 40.0, 2, "77% Cl 3p"], [13.3, 71.0, 2, "56% O 2p"], [14.7, 73.8, 2, "54% O 2p, 24% F 2p"], [15.4, 84.9, 2, "57% F 2p, 20% O 2p"], [15.5, 74.8, 2, "52% F 2p, 21% C 2p"], [15.9, 84.8, 2, "72% F 2p"], [15.9, 96.2, 4, "99% F 2p"], [16.5, 89.0, 6, "86% F 2p"], [16.6, 76.2, 2, "52% F 2p, 24% C 2p"], [17.1, 119.4, 2, "57% F 2p"], [17.2, 81.8, 2, "76% F 2p"], [17.4, 96.3, 4, "56% F 2p"], [17.4, 131.7, 2, "51% F 2p, 23% Zn 3d"], [17.6, 85.4, 2, "91% F 2p"], [18.2, 248.7, 4, "78% Zn 3d"], [18.4, 283.7, 4, "94% Zn 3d"], [19.0, 91.6, 2, "43% C 2p, 26% F 2p"], [19.5, 130.3, 2, "31% Zn 3d, 29% O 2p"], [19.6, 90.8, 2, "34% O 2p"], [21.0, 76.8, 8, "69% F 2p"], [21.7, 63.3, 2, "42% F 2p, 34% C 2p"], [22.7, 74.2, 2, "48% F 2p, 21% C 2p"], [24.4, 69.8, 2, "33% F 2p, 23% C 2p"], [24.5, 18.5, 2, "91% Cl 3s"], [25.3, 64.4, 2, "31% C 2p, 26% C 2s"], [26.4, 50.8, 2, "48% C 2s, 30% C 2p"], [33.6, 71.8, 4, "57% O 2s"], [38.8, 105.3, 8, "81% F 2s"], [40.3, 89.3, 4, "68% F 2s, 21% C 2s", "DFT's"], [91.7, 150.3, 6, "100% Zn 3p", "DFT's"], [139.0, 78.7, 2, "100% Zn 3s", "DFT's"], [283.0, 435.4, 6, "99% C 1s", "DFT's"], [287.4, 435.9, 4, "100% C 1s", "DFT's"], [524.9, 793.8, 4, "100% O 1s", "DFT's"], [675.6, 1012.8, 12, "100% F 1s", "DFT's"]], "BEB_cross_section_Å²": {"12 eV": 0.212, "15 eV": 1.41, "20 eV": 4.59, "30 eV": 11.3, "50 eV": 18.8, "70 eV": 21.7, "100 eV": 22.9, "200 eV": 20.6, "500 eV": 13.6, "1000 eV": 8.69}, "its_peak": {"eV": 106, "Å²": 22.9}, "BEB_rate_coefficient_for_Maxwellian_electrons_m³_per_s": {"kT = 2 eV": 2.1e-16, "kT = 3 eV": 2.1e-15, "kT = 5 eV": 1.7e-14, "kT = 10 eV": 1.1e-13}, "agreement": "Its first level, at 10.69 eV, is 2% above ωB97M-V's vertical ionisation energy without its spin–orbit shift. Its peak is 18% above that on Hartree–Fock's levels, and its rate at kT = 3 eV is 26% above theirs."}, "in_ωB97M-V": {"dipole_moment_D": 2.72, "mean_polarisability_Å³": 16.3}, "atoms_in_ωB97X-D3(BJ)_Å": "Zn 0.000 0.000 0.000; Cl -1.157 1.684 -0.507; F 3.699 -3.622 -0.918; C 3.131 -2.502 -1.388; F 4.089 -1.576 -1.533; F 2.613 -2.769 -2.593; C 2.028 -1.963 -0.447; O 1.435 -0.950 -0.911; C 1.802 -2.607 0.776; C 0.825 -2.162 1.675; C 0.632 -2.920 3.011; F 0.789 -2.075 4.037; F -0.604 -3.433 3.065; F 1.509 -3.924 3.158; O 0.037 -1.185 1.544; H 2.404 -3.474 1.035", "run_times": ["ωB97X-D3(BJ) relaxations of a neutral species, with its vibrations, and its single points in four functionals and with spin–orbit coupling, and its ions at that structure, its Hartree–Fock orbitals and its dipole in small fields, in PySCF (16 atoms): 1,928 s on 16 vCPUs (AMD EPYC).", "ωB97X-D3(BJ) single points of a neutral and its cation, with the neutral's Hartree–Fock orbitals and G0W0 levels, in PySCF (16 atoms): 574 s on 16 vCPUs (Intel Xeon)."]}